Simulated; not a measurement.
{"formula": "Sc6Rh5Cu", "space_group": "Immm", "property": "optical response and colour of a metal", "method": {"name": "r²SCAN", "program": "dft", "known_error": "In our tests on 21 metals, its reflectance near 633 nm missed the measured one by 4 percentage points in the median, but by 19 to 28 in copper, TiN and AuAl₂, and in an earlier test by 38 in VN."}, "notes": ["The spectrum is that of independent particles, without local fields or spin–orbit coupling. The free electrons' damping isn't calculated, but taken as 0.1 eV. The transitions between bands are smeared by 0.1 eV, and their lifetimes, which would smooth peaks and dips, are left out.", "A reflectance is a flat surface's at normal incidence, and the colour is that of its mirror reflection in daylight. They and ε are means over polarisations. The film is free-standing and has that mean ε, and the sunlight is AM1.5G. The sphere is far smaller than the wavelength, and a value for a range is a mean over photon energy. The dip is the lowest clear local minimum from 390 to 750 nm, and its place is only rough.", "The lowest plasmon is taken as the first energy at which ε₁ rises through zero with an ε₂ under 2, or under 5 if that zero is sharp. The strongest peak of energy loss can lie far higher. Over 8 eV ε₁ often grazes zero, so the plasmon can be many eV wide, and another zero could have counted. Its energy hasn't been tested against measurement."], "values": {"unscreened_plasma_energy_of_free_electrons_eV": 4.18, "least_unscreened_plasma_energy_over_polarisations_eV": 3.53, "polarisation_of_plasmon_and_onset": "along c", "lowest_plasmon_eV": 11.33, "interband_onset_eV": null, "reflectance_percent": {"450 nm": 30, "550 nm": 45, "633 nm": 57, "650 nm": 58}, "permittivity_at_633_nm": {"ε1": -5.5, "ε2": 10}, "dip_in_reflectance": {"wavelength_nm": 420, "reflectance_percent": 29}, "interband_ε2": {"0.5 eV": 125, "0.75 eV": 51, "1 eV": 30, "1.25 eV": 19, "1.5 eV": 14, "2 eV": 9.6, "3 eV": 6.8, "5 eV": 13}, "plasmonic_quality_−ε1/ε2_at_633_nm": 0.54, "colour_CIELAB": {"L*": 73, "a*": 6, "b*": 19, "C*": 20}, "sunlight_absorbed_by_an_opaque_piece_percent": 40, "daylight_through_a_10_nm_film_percent": 46, "width_of_hyperbolic_range_eV": 0.0, "absorption_of_a_small_sphere_in_water_um2_per_um3": {"400 to 700 nm": 23, "700 to 1350 nm": 6.1}, "mean_interband_ε2_from_800_to_2500_nm": 40}, "structure": {"cell": {"a": 4.562, "b": 6.377, "c": 13.716}, "sites": [["Sc", "4g", 0, 0.2489, 0], ["Sc", "8l", 0, 0.2501, 0.3325], ["Rh", "2b", 0, 0.5, 0.5], ["Rh", "4i", 0, 0, 0.1659], ["Rh", "4j", 0.5, 0, 0.3333], ["Cu", "2c", 0.5, 0.5, 0]], "relaxed_in": "r²SCAN", "starting_structure": "a calculated one from the Alexandria database"}, "ground_state": {"method": "r²SCAN", "program": "dft", "energy_above_hull_meV_per_atom": 14, "magnetic_order": "none"}, "notes_on_the_results": {"notes": ["The free electrons' plasma energy is 4.18 eV (4.5 along a, 3.5 along b and 4.5 along c). The plasmon is given for light polarised along c, where the crystal conducts best. That polarisation's ε₁ first rises through zero at 2.44 eV, but with an ε₂ of 6.1 that is too damped to count as a plasmon. The lowest zero that is sharp, or has little loss, is the plasmon at 11.33 eV.", "Up to 8 eV, the mean ε₂ of the transitions between bands has a local peak of 21 at 4.4 eV. For light polarised along c, the ε₂ of the transitions between bands is already over 1 at 0.3 eV, the lowest energy that is looked at, so no onset is given. A clear window, in which it stays under 1 just above the plasmon, is looked for only where the plasmon lies under 5 eV.", "At 633 nm, depending on the polarisation, it reflects 57% along a, 55% along b and 58% along c, a contrast of 3 points.", "Between 0.5 and 5 eV, a small sphere of it in water absorbs with its most prominent peak at 2.34 eV, where its cross-section for each volume is 32 μm² per μm³ and ε is −1.4 + 6.8i for the polarisation that absorbs most. By 5 eV that cross-section has risen further, to 41. The sphere's plasmon needs ε₁ near −3.5 and a small ε₂."]}, "run_times": {"this_property": ["r²SCAN single point with independent-particle optics (12 atoms, 320 k-points, 160-point k-mesh for the optics, 202 bands, k·p interpolation between the k-points): 2.8 min on 4 vCPUs (AMD EPYC)."]}}